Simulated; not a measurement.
{"formula": "Y2Pd3AgGa4", "space_group": "P-4m2", "property": "plasma frequency and Fermi velocity", "method": {"name": "r²SCAN", "program": "The DFT code and BoltzTraP2 26.3.1", "known_error": "In our tests on 28 metals, its plasma frequencies missed the measured ones by 13% in the median and were mostly too high, most of all in the magnets Fe and FeSn, at 1.7 and 2.6 times the measured."}, "notes": ["BoltzTraP2 interpolated the bands from 702 irreducible k-points. The sums over the Fermi surface are at 300 K, without spin–orbit coupling. The plasma frequency is Drude's, unscreened. All electrons are taken to have one mean free path λ, which isn't calculated. Correlations that make electrons heavier are left out."], "structure": {"cell": {"a": 4.164, "c": 10.75}, "sites": [["Y", "2g", 0, 0.5, 0.2617], ["Pd", "1a", 0, 0, 0], ["Pd", "2g", 0, 0.5, 0.6343], ["Ag", "1b", 0.5, 0.5, 0], ["Ga", "1c", 0.5, 0.5, 0.5], ["Ga", "1d", 0, 0, 0.5], ["Ga", "2g", 0, 0.5, 0.8611]], "relaxed_in": "r²SCAN", "starting_structure": "a calculated one from the Alexandria database"}, "values": {"plasma_frequency_eV": 5.02, "rms_fermi_velocity_1e5_m_per_s": 5.98, "resistivity_times_mean_free_path_1e-16_ohm_m2": 12.3, "lowest_plasma_frequency_eV": 3.26, "highest_plasma_frequency_eV": 5.7, "resistivity_times_mean_free_path_along_best_axis_1e-16_ohm_m2": 9.58, "resistivity_times_mean_free_path_along_worst_axis_1e-16_ohm_m2": 28.1}, "ground_state": {"method": "r²SCAN", "program": "dft", "energy_above_hull_meV_per_atom": 50, "magnetic_order": "none"}, "notes_on_the_results": {"notes": ["The plasma frequency is 5.70 eV in the ab plane and 3.26 along c, with a root mean square of 5.02. On their own k-mesh, these sums have 0.50 states per eV and atom at the Fermi level.", "The resistivity times λ is 9.58 × 10⁻¹⁶ Ω m² in the ab plane and 28.1 along c, with a harmonic mean of 12.3."]}, "run_times": {"this_property": ["r²SCAN single point with band energies (10 atoms, 256 k-points, bands at 50 k-points): 27 s on 4 vCPUs (AMD EPYC).", "r²SCAN single point with band energies, 6 runs (10 atoms, 256 k-points): from 13 s (bands at 126 k-points) to 33 s (bands at 702 k-points) on 16 vCPUs (AMD EPYC), summing to 2.4 min.", "BoltzTraP2, band interpolation and Boltzmann transport, 4 runs (10 atoms, 10 bands): from 8 s (126 irreducible k-points) to 10 s (702 irreducible k-points) on 4 vCPUs (AMD EPYC), summing to 37 s.", "Together these used 42 vCPU-minutes."]}}